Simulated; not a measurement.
{"formula": "Y12Co6Si", "space_group": "Im-3", "property": "orbital make-up of the electronic states", "method": {"name": "r²SCAN, with Löwdin's projections of the states", "program": "our DFT code", "known_error": "In our tests on 61 crystals, our DFT code and VASP agreed within 0.05 eV on a centre and 1 point on a share nine times in ten, but another choice of orbitals often changes a share by 10 to 60% of itself, and typically moves a centre by 0.1 eV, or by 0.3 for an early metal's d and 0.7 for a metal's p."}, "notes": ["Our DFT code projects the states on free atoms' orbitals, made orthogonal by Löwdin's method, and our own script averages over energy, so counts and shares are approximate.", "A shell's centre is the mean energy of the middle 80% of its filled states, over all its element's atoms, and its marks are the means around their 10% and 90% points. Its count includes its share of the bonds, so a formally empty shell has one too.", "Energies are from the Fermi level, and states are counted down to −12 eV, or −17 for Y 4d and Si 3p. A shell may have gaps between its marks, so its centre is a mean and needn't be a level. Weight in a distant band can pull a mark far out, and the centre too.", "Densities of states are of both spins, and are converged to about 5%, except beside narrow peaks and in dips. Those at the Fermi level are averaged over about 0.1 eV, so beside a steep edge they take in its tail.", "The rest of the states lies in shells that aren't named, such as most elements' outer s, or in no orbital, as between the atoms. Most metals' empty p shells aren't projected on, so their neighbours' counts and shares take in part of that weight.", "The d shell of Y is wide enough to take in part of the neighbours' states, so its weight in the filled states and at the Fermi level can be too high.", "The remaining notes are on the crystal's structure and ground state.", "r²SCAN puts the magnetic metals Cr, Fe and Co too low in energy beside many of their compounds, so one that has been made can seem unstable, most of all where that element is among its competing phases.", "r²SCAN can give a metal moments that are too large, or that the real one lacks, and can choose the wrong order."], "values": {"filled_shells": {"Y 4d": {"electrons_per_atom": 2.1, "centre_eV": -1.52, "lower_mark_eV": -3.1, "upper_mark_eV": -0.3}, "Co 3d": {"electrons_per_atom": 7.9, "centre_eV": -1.77, "lower_mark_eV": -3.0, "upper_mark_eV": -0.6}, "Si 3p": {"electrons_per_atom": 3.3, "centre_eV": -1.99, "lower_mark_eV": -3.2, "upper_mark_eV": -0.8}}, "states_at_the_fermi_level_per_eV_per_atom": 0.52, "mean_states_per_eV_per_atom_in_ranges_from_the_fermi_level": {"−1.5 to 0 eV": 1.23, "−0.3 to 0 eV": 0.76, "0 to 0.3 eV": 0.47, "0 to 1.5 eV": 1.03}, "shares_at_the_fermi_level_percent": {"Y 4d": 59, "Co 3d": 25, "Si 3p": 1, "the rest": 14}, "states_at_the_fermi_level_per_eV_per_atom_of_its_element": {"Y 4d": 0.49, "Co 3d": 0.42, "Si 3p": 0.1}}, "structure": {"cell": {"a": 9.648}, "sites": [["Y", "24g", 0, 0.1926, 0.2995], ["Co", "12e", 0.1116, 0, 0.5], ["Si", "2a", 0, 0, 0]], "relaxed_in": "r²SCAN", "starting_structure": "a calculated one from the Alexandria database"}, "ground_state": {"method": "r²SCAN", "program": "our DFT code", "energy_above_hull_meV_per_atom": 47, "magnetic_order": "ferrimagnetic"}, "notes_on_the_results": {"notes": ["Within 1.5 eV of the Fermi level the density of states, per eV and atom and averaged over about 0.1 eV, is highest (1.76) at −1.10 eV. It stays above half of that from −2.63 to −0.23 eV, which reaches beyond those 1.5 eV. Within 1.5 eV of the Fermi level it is lowest (0.44) at +0.15 eV."]}, "run_times": {"this_property": ["Our DFT code, r²SCAN single point with density of states (19 atoms, 5×5×5 k-mesh, 10×10×10 k-mesh for the density of states, spin-polarised): 83 s on 16 vCPUs (AMD EPYC)."]}}